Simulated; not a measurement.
{"material": "VAu₂ on GaN(10-10)", "family": "contacts to nitride semiconductors", "design": {"semiconductor": "GaN", "face": "(10-10)", "contact": "VAu2"}, "method": "Our DFT code. The contact is strained by up to 7% to fit the semiconductor's face, in up to eight orientations. For each, the learned potential PET-MAD searches where the two crystals end and how their outer atoms lie. Cells are ranked by its interface energy plus its energy for straining 1 nm of the contact. The lowest four, of those within 0.4 J/m² of the lowest, are relaxed in r²SCAN with PAW at 480 eV. Each alternates semiconductor and contact, with no vacuum and two interfaces, which are searched separately. Unless the face is polar, its barrier is the mean of the two. The electrostatic potential in the semiconductor's middle places the bulk's HSE06 band edges against r²SCAN's Fermi level, and the result is the mean over the cells. A cell's k-mesh is shifted to leave out the zone's centre and its other high-symmetry points, so that r²SCAN's narrow gap holds the Fermi level back less. VASP supplied the edges' small steps from the k-mesh to the true extrema, and the valence edge's rise by spin–orbit coupling.", "check_against_measurements": {"summary": "This method failed its comparison with measurements on such contacts. Against published electron barriers of 13 contacts on GaN and AlN, it was 1.16 eV off (root mean square), though studies of n-type and p-type layers differ by more than that among themselves. Within one study, the difference between two contacts was 1.00 eV off, which is worse than the 0.42 eV of predicting none. AlGaN₂, BN, most compounds and interface energies are unchecked. That comparison came before the search was made to favour stoichiometric faces, and a rerun of most of its cases was still worse than predicting none. The calculated gaps of GaN and AlN are 3.15 and 5.61 eV, against a measured 3.43 (Liu et al., MRS Proceedings) and 6.02 (Physical Review B 82, 075208, 2010). So these values are this method's, and aren't known to be a real contact's.", "properties": {}}, "no_result": "3 of its 4 cells gave no result, as their electrons didn't reach self-consistency, their distances or energies were impossible, or their runs were lost.", "run_times": ["structure search with the learned potential PET-MAD, 8 runs (140 to 200 atoms): 531 to 1,110 s each on 16 vCPUs (AMD EPYC, Intel Xeon).", "r²SCAN relaxation in our DFT code, 4 runs (147 to 196 atoms): 791 to 1,833 s each on 16 vCPUs (AMD EPYC).", "r²SCAN single point in our DFT code (190 atoms): 2,451 s on 16 vCPUs (AMD EPYC)."]}